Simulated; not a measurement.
{"formula": "Rb8Sb2S", "space_group": "Immm", "property": "electric field gradients and quadrupole couplings", "method": {"name": "r²SCAN+rVV10", "program": "dft", "known_error": "In our tests on 74 crystals, 83 quadrupole couplings of various elements lay typically 10% from the measured ones, and within 25% four times in five, though small ones can be far off."}, "notes": ["The gradients are for atoms at rest. Vzz is the tensor's principal value of largest size. A coupling is the size of eQVzz/h, for the isotope's tabulated quadrupole moment Q (Stone, IAEA, INDC(NDS)-0833, 2021). A site's number counts its element's sites in the structure's order.", "Spin–orbit coupling is left out, which can move the gradients at and beside Sb. In our tests it moved some heavy elements' by next to nothing, and Bi's in Bi₂Se₃ by over half.", "The remaining notes are on the crystal's structure and ground state.", "Without spin–orbit coupling, a narrow gap in r²SCAN+rVV10 of a compound of Sb, Te, Hg or Tl can be too wide as well as too narrow."], "structure": {"cell": {"a": 6.112, "b": 8.105, "c": 18.566}, "sites": [["Rb", "4g", 0, 0.2503, 0], ["Rb", "4i", 0, 0, 0.2019], ["Rb", "8l", 0, 0.2505, 0.3612], ["Sb", "4j", 0.5, 0, 0.325], ["S", "2b", 0, 0.5, 0.5]], "relaxed_in": "r²SCAN+rVV10", "starting_structure": "a calculated one from the Alexandria database"}, "values": {"sites": {"Rb1": {"Vzz_1e21_V_per_m2": -2.01, "asymmetry": 0.31, "isotope": "87Rb", "quadrupole_coupling_size_MHz": 6.49, "highest_NQR_line_MHz": 3.3}, "Rb2": {"Vzz_1e21_V_per_m2": 4.94, "asymmetry": 0.47, "isotope": "87Rb", "quadrupole_coupling_size_MHz": 15.9, "highest_NQR_line_MHz": 8.26}, "Rb3": {"Vzz_1e21_V_per_m2": 3.02, "asymmetry": 0.65, "isotope": "87Rb", "quadrupole_coupling_size_MHz": 9.75, "highest_NQR_line_MHz": 5.21}, "Sb": {"Vzz_1e21_V_per_m2": -5.98, "asymmetry": 0.53, "Vzz_axis": "along a", "isotope": "121Sb", "quadrupole_coupling_size_MHz": 78.5, "highest_NQR_line_MHz": 22.4}, "S": {"Vzz_1e21_V_per_m2": 3.41, "asymmetry": 0.03, "isotope": "33S", "quadrupole_coupling_size_MHz": 5.73, "highest_NQR_line_MHz": 2.87}}}, "ground_state": {"method": "r²SCAN+rVV10", "program": "dft", "energy_above_hull_meV_per_atom": 20, "magnetic_order": "none"}, "notes_on_the_results": {"notes": ["By Löwdin's projections, Sb's p orbital along the axis of Vzz holds 1.62 electrons, and the two across it 1.59 each on average. These counts move charge from anions to cations, so they compare only between sites with like neighbours, and to about 0.03 electron. In our tests an imbalance of under 0.2 electron followed the gradient poorly.", "The remaining notes are on the crystal's structure and ground state.", "The crystal's relaxation began in space group C2/m with 11 atoms in the primitive cell, and ended within 0.03 Å of the higher symmetry of space group Immm."]}, "run_times": {"this_property": ["r²SCAN+rVV10 single point with electric field gradients (11 atoms, 100 k-points): 17 s on 16 vCPUs (Intel Xeon).", "r²SCAN+rVV10 single point (11 atoms, 100 k-points): 14 s on 16 vCPUs (Intel Xeon).", "Together these used 8.3 vCPU-minutes."]}}